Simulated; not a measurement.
{"formula": "Zr2CAs", "space_group": "P6_3/mmc", "property": "orbital make-up of the electronic states", "method": {"name": "r²SCAN, with Löwdin's projections of the states", "program": "our DFT code", "known_error": "In our tests on 61 crystals, our DFT code and VASP agreed within 0.05 eV on a centre and 1 point on a share nine times in ten, but another choice of orbitals often changes a share by 10 to 60% of itself, and typically moves a centre by 0.1 eV, or by 0.3 for an early metal's d and 0.7 for a metal's p."}, "notes": ["Our DFT code projects the states on free atoms' orbitals, made orthogonal by Löwdin's method, and our own script averages over energy, so counts and shares are approximate.", "A shell's centre is the mean energy of the middle 80% of its filled states, over all its element's atoms, and its marks are the means around their 10% and 90% points. Its count includes its share of the bonds, so a formally empty shell has one too.", "Energies are from the Fermi level, and states are counted down to −17 eV. A shell may have gaps between its marks, so its centre is a mean and needn't be a level. Weight in a distant band can pull a mark far out, and the centre too.", "Densities of states are of both spins, and are converged to about 5%, except beside narrow peaks and in dips. Those at the Fermi level are averaged over about 0.1 eV, so beside a steep edge they take in its tail.", "The rest of the states lies in shells that aren't named, such as most elements' outer s, or in no orbital, as between the atoms. Most metals' empty p shells aren't projected on, so their neighbours' counts and shares take in part of that weight."], "structure": {"cell": {"a": 3.492, "c": 12.504}, "sites": [["Zr", "4f", "1/3", "2/3", 0.6008], ["C", "2a", 0, 0, 0], ["As", "2c", "1/3", "2/3", 0.25]], "relaxed_in": "r²SCAN", "starting_structure": "a calculated one, made by putting other elements into a structure from the Materials Project or the Crystallography Open Database and relaxing it with the learned potential PET-OMat"}, "values": {"filled_shells": {"Zr 4d": {"electrons_per_atom": 2.9, "centre_eV": null, "lower_mark_eV": null, "upper_mark_eV": -0.5}, "C 2p": {"electrons_per_atom": 3.3, "centre_eV": -3.0, "lower_mark_eV": -4.4, "upper_mark_eV": -2.0}, "As 4s": {"electrons_per_atom": 1.5, "centre_eV": -10.95, "lower_mark_eV": -11.9, "upper_mark_eV": -8.9}, "As 4p": {"electrons_per_atom": 3.8, "centre_eV": -2.92, "lower_mark_eV": -4.8, "upper_mark_eV": -0.9}}, "states_at_the_fermi_level_per_eV_per_atom": 0.52, "mean_states_per_eV_per_atom_in_ranges_from_the_fermi_level": {"−1.5 to 0 eV": 0.36, "−0.3 to 0 eV": 0.48, "0 to 0.3 eV": 0.47, "0 to 1.5 eV": 0.29}, "shares_at_the_fermi_level_percent": {"Zr 4d": 76, "As 4p": 14, "C 2p": 6, "As 4s": 1, "the rest": 3}, "states_at_the_fermi_level_per_eV_per_atom_of_its_element": {"Zr 4d": 0.78, "C 2p": 0.13, "As 4s": 0.011, "As 4p": 0.29}}, "ground_state": {"method": "r²SCAN", "program": "our DFT code", "energy_above_hull_meV_per_atom": 29, "magnetic_order": "none"}, "notes_on_the_results": {"notes": ["Part of Zr 4d lies far down, among the s bands, which pull its lower mark down to −8.4 eV, and can pull its centre too, which comes out at −2.95 eV, so neither is given as a value.", "Within 1.5 eV of the Fermi level the density of states, per eV and atom and averaged over about 0.1 eV, is highest (0.53) at +0.05 eV. It stays above half of that from −0.97 to +0.42 eV. Within 1.5 eV of the Fermi level it is lowest (0.13) at +0.80 eV."]}, "run_times": {"this_property": ["Our DFT code, r²SCAN single point with density of states (8 atoms, 432 k-points, 2,904-point k-mesh for the density of states): 28 s on 4 vCPUs (AMD EPYC)."]}}